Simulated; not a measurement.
{"formula": "Co6ZnAs4", "space_group": "P-6m2", "property": "magnetocrystalline anisotropy and orbital moments", "method": {"name": "r²SCAN with spin–orbit coupling, in the projected form, by second variation, summed by tetrahedra, without the spins' canting", "program": "dft", "known_error": "On 20 ferromagnetic metals in our tests, given their measured structures and orders, it had the measured easy direction for 16 and the anisotropy constant within a factor of two for 10, but another order can reverse its sign. r²SCAN has no unique form for spins that can tilt. On 60 random magnets with small cells, in the DFT code but with smearing, older PAW data and coarser k-meshes, the spin–orbit part in its multicollinear form, which we trust less, differed from the projected form's by a median of 21%, and had the other sign for 6."}, "notes": ["The anisotropy field is 2K/M, the magnetic hardness is √(K/μ₀M²), and the bound on the energy product is for a coercivity as large as that field.", "The anisotropy is for 0 K, and includes the dipolar energy. We haven't tested the orbital moments against measurements.", "An element's sites are numbered as they come in the structure.", "The remaining notes are on the crystal's structure and ground state.", "r²SCAN puts the magnetic metals Cr, Fe and Co too low in energy beside many of their compounds, so one that has been made can seem unstable, most of all where that element is among its competing phases.", "r²SCAN can give a metal moments that are too large, or that the real one lacks, and can choose the wrong order."], "caution": "The crystal's structure or ground state is in some doubt; see the notes after the results.", "structure": {"cell": {"a": 6.849, "c": 3.415}, "sites": [["Co", "3j", 0.5358, 0.4642, 0], ["Co", "3k", 0.1973, 0.8027, 0.5], ["Zn", "1a", 0, 0, 0], ["As", "1c", "1/3", "2/3", 0], ["As", "3k", 0.817, 0.183, 0.5]], "relaxed_in": "r²SCAN", "starting_structure": "a calculated one from the Alexandria database"}, "values": {"anisotropy_constant_MJ_per_m3": 0.34, "anisotropy_energy_meV_per_magnetic_atom": 0.098, "easy_axis": "c", "direction_is_clear_of_the_k_point_error": true, "anisotropy_field_T": 3.7, "magnetic_hardness_parameter": 2.82, "bound_on_the_energy_product_kJ_per_m3": 11, "spin_magnetisation_T": 0.23, "orbital_moments_μB": {"spins along c": {"Co1": 0.038, "Co2": 0.0}, "spins along a": {"Co1": 0.021, "Co2": 0.005}}}, "ground_state": {"method": "r²SCAN", "program": "dft", "energy_above_hull_meV_per_atom": 116, "magnetic_order": "ferromagnetic", "kind_of_order_is_decided_in_this_method": false}, "notes_on_the_results": {"notes": ["Spin–orbit coupling is added to the collinear state by second variation. In r²SCAN the spin moments within atomic spheres are Co1 0.74, Co2 0.30 μB. The magnetic atoms are taken to be those of Co1.", "The easy axis is c. Spins at right angles to it, along a, cost 0.098 meV per magnetic atom more, so K = 0.341 MJ/m³, to within about 0.063 from the k-points and how they are summed.", "In meV per magnetic atom, the energy along a less that along c is made of +0.062 from spin–orbit coupling in second variation with smearing, +0.036 from removing the smearing and +0.000 from the dipolar fields between the atoms (without a sample's shape). Half the change in each element's spin–orbit energy is Co +0.050, Zn +0.003, As +0.005. That splits what two elements cause together equally between them, and would add up to the first part if second order were exact. The shares leave out what removing the smearing adds, so they are at best a rough guide to which element causes the anisotropy.", "Orbital moments are means over a site's atoms, projected on orthogonalised (Löwdin) atomic orbitals, in second variation, and positive where parallel to the atom's spin.", "The dipolar part is summed over the spin density of the run without spin–orbit coupling. It leaves out each atom's field on itself, taking an atom to be all the points that lie nearest to it.", "In its projected form, r²SCAN sees the spin density only along the direction that is being tested, so a tilt of the spins away from that direction has no exchange field. Symmetry lets the spins cant when they lie along some of these directions. The projected form leaves out the energy of that canting, which can exceed the whole anisotropy, and reverse its sign.", "The finest k-mesh has 10,692 points. The directions' energies are summed on it by tetrahedra, which have no smearing but converge more slowly with the k-mesh. The density, the spin and orbital moments and the elements' shares have a Gaussian smearing of 0.1 eV. The PAW data and the cutoff, of 561 eV, are the defaults of the DFT code.", "The remaining notes are on the crystal's structure and ground state.", "The magnetic order is undecided, since the lowest states are too close to rank with confidence."]}, "run_times": {"this_property": ["r²SCAN single point (11 atoms, 396 k-points, spin-polarised): 51 s on 4 vCPUs (Intel Xeon).", "NumPy and SciPy, dipolar sum over the spin density: 7 s on 4 vCPUs (Intel Xeon).", "r²SCAN single point with force-theorem magnetic anisotropy, continued from the converged state, 2 runs (11 atoms, 396 k-points, spin-polarised): 6.5 min (3,168-point k-mesh for the non-self-consistent bands) and 13 min (10,692-point k-mesh for the non-self-consistent bands) on 4 vCPUs (Intel Xeon).", "Together these used 82 vCPU-minutes."]}}